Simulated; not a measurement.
{"material": "amorphous SiO₂/largely crystalline HfO₂ with an oxide layer of 75% Ho and 25% Gd", "family": "dipole layers between amorphous silica and largely crystalline hafnia", "design": {"dopant": "Ho", "codopant": "Gd", "share": 25}, "added_cations_1e14_per_cm2": {"Gd": 1.81, "Ho": 5.44}, "method": "Learned potentials made this structure. NEP89 quenched the two films, and PET-MAD relaxed them, and then, with every mass set to 25 u, melted the middle of the stack at 5000 K, held it at 3200 K for 4.5 ps, cooled it to 1400 K in 9 ps and then to 100 K, and relaxed it. r²SCAN in VASP at 420 eV (PAW, Γ point, dipole correction) then relaxed it for up to 12 steps, towards 0.12 eV/Å. Atoms tagged 0 stayed where the potentials put them, and those tagged 2 moved as one body. A threshold shift is the vacuum step of a blank, which is the same stack with a layer of HfO₂, less this stack's. The learned potential is poor for open 4f shells, so it melted Y in place of Gd, and only the DFT relaxation tells the two apart. There Gd is trivalent, with its 4f electrons held in the core, so their levels are left out of the gap. The learned potential is poor for open 4f shells, so it melted Y in place of Ho, and only the DFT relaxation tells the two apart. There Ho is trivalent, with its 4f electrons held in the core, so their levels are left out of the gap. Our DFT code has no PAW file of Eu, Gd or Yb with 4f in the core, so VASP calculated these cells. The undoped ones are our DFT code's.", "check_against_measurements": "This method missed its check: for six elements, differences between mean shifts were 0.32 V off, where 0.25 was allowed and predicting no change gives 0.44. That supports a large change's direction, and not its size. The other quantities are unchecked. Measured with Gd alone, in other stacks: about −0.35 V from a cap of unknown dose, though +0.11 V without the gate's silicon overlayer (Caraveo-Frescas et al., Applied Physics Letters, 2012). No measured shift was compared for Ho.", "limits": "There is no silicon channel, gate metal or fixed charge, and the layer was put at the interface by hand. The potentials have no explicit long-range electrostatics. PET-MAD's energies favour large dipoles more than r²SCAN's do, so it probably exaggerates differences between layers. The slab's free faces can set its gap. The melt's height is fixed by an assumed volume for each oxide, which the added thickness mostly repeats.", "note": "This is one small glass. Its step scatters from glass to glass by 0.6 to 1.2 V, depending on the layer, so only the mean of many is a prediction. A state's shares are of its weight inside VASP's PAW spheres, and another division would give other shares.", "caution": "Some of these results are doubtful; see the notes after them.", "zero_of_the_shifts": "The blank only adds HfO₂ to HfO₂, which should shift nothing, yet its vacuum step lies 0.26 ± 0.05 V from that of the stack with no layer, for an unknown cause. So the zero of these shifts is unsure by about that much, and those from the blank were mostly more negative than the measured ones. This layer's mean shift is negative from the blank and positive from the stack with no layer, so the calculation doesn't show which way it moves a threshold.", "threshold_shift_of_all_cells_V": {"mean": -0.245, "standard_error": 0.076, "cells": 127, "mean_from_the_stack_with_no_layer": 0.015}, "r2SCAN": {"vacuum_step_hafnia_less_silica_eV": -1.066, "slab_gap_eV": 4.335, "highest_filled_state_shares": {"Si": 0.0, "O": 0.91, "Hf": 0.05, "Ho": 0.02, "Gd": 0.02}, "lowest_empty_state_shares": {"Si": 0.0, "O": 0.15, "Hf": 0.85, "Ho": 0.0, "Gd": 0.0}, "threshold_shift_V": -0.766, "largest_force_left_eV_per_angstrom": 0.106, "dopants": {"Gd": {"effective_coordination_number": 5.68, "oxygen_bond_angstrom": 2.299, "share_of_its_oxygens_on_Si": 0.33, "share_of_its_oxygens_on_Hf": 0.75}, "Ho": {"effective_coordination_number": 5.01, "oxygen_bond_angstrom": 2.24, "share_of_its_oxygens_on_Si": 0.48, "share_of_its_oxygens_on_Hf": 0.7}}, "Si_O_Si_bridges": 39, "oxygens_on_one_Si": 18, "O_O_bonds": 0}, "structure_from_the_learned_potentials": {"cell_angstrom": [10.5, 10.5, 29.0], "elements": "Si O O O O Si O Si O O O O O O O O Si O O O O Si Si O Si Si Si Si O O O O O O O O O Si O O O Si Si O O O Si O Si Si Si Si O O Si O O O O O O O Si Si O O Si Si O Si O O Hf O O O Hf O O Hf O Hf Hf Hf O O O Hf Hf Hf O O O O O O O O O O O Hf O Hf Hf O O O Hf Hf O Hf O Hf O O O O O Hf Hf O O O O O Hf O O O O Hf Hf O Hf O O O O O O O Hf Hf O O Ho Ho Gd Gd Ho O O O O O O Ho O O Ho Ho O O", "tags": "11111001100110100000000001110111011111111100100110011011011010110000000121211111112121121212121212212222112111111121222221222111221221112222122211111111111111111111", "positions_angstrom": [[2.545, 10.182, 11.05], [3.688, 3.393, 12.96], [6.627, 10.037, 14.516], [2.876, 0.888, 18.54], [4.058, 10.27, 10.394], [8.188, 0.898, 6.718], [1.486, 5.811, 5.069], [3.031, 1.878, 13.289], [6.711, 0.448, 11.789], [5.612, 6.841, 7.065], [10.018, 4.666, 8.328], [8.16, 3.47, 10.016], [6.058, 3.184, 14.021], [2.063, 1.444, 7.689], [8.648, 9.456, 10.406], [3.98, 1.221, 5.74], [5.26, 0.381, 6.311], [0.76, 6.857, 7.384], [5.217, 0.581, 7.912], [10.128, 4.132, 5.822], [8.543, 2.496, 7.044], [6.962, 6.324, 7.864], [1.515, 7.2, 5.978], [6.756, 0.891, 5.906], [4.861, 9.972, 9.02], [0.703, 5.272, 11.18], [9.583, 2.656, 10.326], [8.199, 10.393, 14.434], [9.312, 0.175, 5.744], [5.379, 5.526, 13.171], [7.454, 5.673, 11.599], [1.606, 5.197, 12.523], [3.102, 7.544, 6.192], [2.192, 8.83, 11.772], [5.823, 3.738, 11.284], [2.703, 0.993, 11.989], [6.245, 9.376, 9.573], [10.466, 3.713, 16.937], [1.454, 10.414, 9.914], [10.366, 1.801, 9.126], [6.534, 5.43, 9.182], [5.256, 3.932, 12.816], [1.259, 4.335, 5.782], [4.125, 8.691, 8.327], [1.487, 5.546, 9.727], [7.865, 5.227, 6.998], [2.407, 1.551, 6.059], [5.964, 7.946, 12.247], [6.587, 6.563, 12.686], [0.943, 5.465, 8.205], [9.067, 4.085, 7.077], [7.739, 9.173, 9.041], [9.156, 1.451, 11.352], [0.387, 9.993, 7.608], [8.233, 0.128, 11.543], [9.23, 3.851, 17.986], [1.448, 0.438, 5.363], [10.256, 4.011, 15.369], [10.219, 6.53, 11.365], [7.754, 7.709, 8.297], [0.035, 3.746, 11.037], [8.077, 10.421, 8.063], [7.021, 4.561, 10.483], [2.2, 5.959, 17.623], [0.643, 8.482, 5.425], [5.111, 9.277, 5.986], [0.287, 9.986, 5.985], [4.492, 8.036, 6.87], [2.027, 2.975, 5.325], [0.948, 0.635, 8.609], [1.867, 4.512, 7.285], [0.107, 7.308, 14.527], [8.623, 9.65, 22.393], [7.179, 7.914, 16.761], [4.742, 9.643, 23.879], [8.787, 1.408, 14.637], [10.263, 0.9, 19.817], [9.433, 7.649, 18.071], [2.328, 6.265, 16.016], [2.535, 9.438, 18.352], [1.061, 9.695, 13.996], [4.921, 7.879, 19.816], [0.789, 0.888, 23.49], [2.597, 2.848, 18.09], [7.508, 0.901, 22.109], [8.859, 5.996, 20.048], [1.75, 7.364, 18.339], [6.04, 0.896, 23.503], [7.781, 6.258, 18.247], [3.38, 6.134, 22.398], [3.834, 9.614, 20.2], [1.934, 9.636, 23.917], [4.112, 6.164, 20.295], [4.743, 6.137, 23.88], [0.908, 5.935, 20.215], [1.935, 6.133, 23.917], [0.958, 4.798, 17.709], [7.188, 6.149, 23.931], [1.938, 2.634, 23.916], [4.196, 8.26, 17.95], [4.793, 4.393, 21.915], [0.791, 7.886, 23.494], [4.789, 0.891, 21.918], [0.79, 4.386, 23.493], [10.304, 4.328, 19.872], [0.939, 9.584, 19.578], [4.746, 2.645, 23.872], [4.709, 2.627, 18.104], [4.955, 2.08, 15.917], [0.022, 7.651, 19.778], [4.766, 0.312, 16.631], [4.735, 1.126, 19.722], [3.232, 3.151, 16.066], [1.921, 8.304, 15.095], [10.036, 0.9, 21.906], [3.434, 2.81, 20.243], [10.04, 7.894, 21.91], [4.793, 7.885, 21.921], [9.993, 9.649, 23.864], [6.039, 4.396, 23.505], [8.626, 6.149, 22.398], [6.778, 7.719, 19.3], [7.511, 7.897, 22.113], [7.189, 2.647, 23.925], [7.185, 9.647, 23.922], [8.987, 9.625, 20.274], [4.848, 4.275, 19.74], [8.965, 2.619, 20.323], [2.262, 0.886, 22.102], [9.994, 6.144, 23.872], [6.017, 2.662, 20.279], [8.624, 2.65, 22.394], [3.379, 9.637, 22.4], [1.652, 9.631, 16.554], [8.745, 7.339, 15.446], [9.023, 9.511, 15.538], [10.037, 4.398, 21.909], [2.266, 7.884, 22.108], [7.51, 4.402, 22.114], [2.262, 4.385, 22.103], [0.928, 2.658, 19.529], [9.996, 2.646, 23.866], [6.042, 7.893, 23.507], [3.378, 2.637, 22.395], [9.14, 0.879, 18.21], [6.37, 0.329, 18.945], [0.426, 0.763, 15.319], [1.884, 4.435, 14.452], [7.425, 2.467, 18.628], [0.086, 8.321, 12.388], [5.298, 8.888, 16.064], [1.638, 2.209, 14.038], [6.485, 4.827, 18.693], [0.818, 2.321, 16.962], [8.816, 9.871, 12.929], [7.667, 6.849, 13.9], [8.261, 5.601, 16.317], [7.969, 3.584, 15.033], [3.303, 4.92, 18.264], [6.87, 2.582, 16.473], [7.996, 9.504, 18.317], [5.153, 9.825, 12.761], [4.19, 1.11, 14.103], [3.809, 8.544, 14.541]]}, "structure_after_r2SCAN": {"cell_angstrom": [10.5, 10.5, 29.0], "elements": "Si O O O O Si O Si O O O O O O O O Si O O O O Si Si O Si Si Si Si O O O O O O O O O Si O O O Si Si O O O Si O Si Si Si Si O O Si O O O O O O O Si Si O O Si Si O Si O O Hf O O O Hf O O Hf O Hf Hf Hf O O O Hf Hf Hf O O O O O O O O O O O Hf O Hf Hf O O O Hf Hf O Hf O Hf O O O O O Hf Hf O O O O O Hf O O O O Hf Hf O Hf O O O O O O O Hf Hf O O Ho Ho Gd Gd Ho O O O O O O Ho O O Ho Ho O O", "tags": "11111001100110100000000001110111011111111100100110011011011010110000000121211111112121121212121212212222112111111121222221222111221221112222122211111111111111111111", "positions_angstrom": [[2.623, 10.239, 11.038], [3.942, 3.327, 12.995], [6.92, 10.02, 14.477], [3.316, 0.733, 18.44], [4.124, 10.35, 10.387], [8.188, 0.898, 6.718], [1.486, 5.811, 5.069], [3.254, 1.803, 13.277], [6.85, 0.38, 11.78], [5.612, 6.841, 7.065], [10.018, 4.666, 8.328], [8.231, 3.429, 9.939], [6.39, 3.047, 13.926], [2.063, 1.444, 7.689], [8.714, 9.426, 10.345], [3.98, 1.221, 5.74], [5.26, 0.381, 6.311], [0.76, 6.857, 7.384], [5.217, 0.581, 7.912], [10.128, 4.132, 5.822], [8.543, 2.496, 7.044], [6.962, 6.324, 7.864], [1.515, 7.2, 5.978], [6.756, 0.891, 5.906], [4.861, 9.972, 9.02], [0.836, 5.199, 11.171], [9.642, 2.639, 10.294], [8.509, 10.306, 14.386], [9.312, 0.175, 5.744], [5.694, 5.437, 13.223], [7.661, 5.585, 11.543], [1.827, 5.074, 12.44], [3.102, 7.544, 6.192], [2.391, 8.831, 11.715], [5.944, 3.704, 11.25], [2.726, 1.066, 11.946], [6.248, 9.362, 9.566], [10.917, 3.627, 16.787], [1.496, 10.428, 9.914], [10.382, 1.802, 9.076], [6.57, 5.42, 9.18], [5.513, 3.852, 12.822], [1.259, 4.335, 5.782], [4.125, 8.691, 8.327], [1.547, 5.514, 9.698], [7.865, 5.227, 6.998], [2.407, 1.551, 6.059], [6.24, 7.857, 12.233], [6.877, 6.48, 12.676], [0.943, 5.465, 8.205], [9.067, 4.085, 7.077], [7.746, 9.169, 9.032], [9.252, 1.426, 11.315], [0.387, 9.993, 7.608], [8.368, 0.08, 11.503], [9.708, 3.761, 17.864], [1.448, 0.438, 5.363], [10.629, 3.939, 15.24], [10.38, 6.463, 11.419], [7.754, 7.709, 8.297], [0.099, 3.713, 11.02], [8.077, 10.421, 8.063], [7.118, 4.524, 10.433], [2.705, 5.805, 17.459], [0.643, 8.482, 5.425], [5.111, 9.277, 5.986], [0.287, 9.986, 5.985], [4.492, 8.036, 6.87], [2.027, 2.975, 5.325], [0.948, 0.635, 8.609], [1.867, 4.512, 7.285], [0.493, 7.203, 14.469], [9.222, 9.448, 22.195], [7.604, 7.75, 16.657], [5.341, 9.442, 23.681], [9.161, 1.294, 14.602], [10.836, 0.711, 19.623], [9.931, 7.437, 17.865], [2.791, 6.122, 15.847], [3.076, 9.289, 18.195], [1.397, 9.623, 13.982], [5.449, 7.677, 19.633], [1.387, 0.687, 23.292], [3.085, 2.672, 17.935], [8.107, 0.7, 21.912], [9.408, 5.827, 19.893], [2.261, 7.218, 18.17], [6.639, 0.694, 23.306], [8.276, 6.07, 18.131], [3.979, 5.932, 22.201], [4.393, 9.423, 20.013], [2.532, 9.434, 23.72], [4.651, 5.964, 20.114], [5.341, 5.936, 23.683], [1.445, 5.766, 20.02], [2.534, 5.932, 23.72], [1.43, 4.692, 17.543], [7.786, 5.948, 23.734], [2.536, 2.433, 23.719], [4.695, 8.047, 17.789], [5.391, 4.192, 21.718], [1.389, 7.685, 23.297], [5.387, 0.69, 21.72], [1.388, 4.185, 23.296], [10.846, 4.165, 19.703], [1.495, 9.388, 19.433], [5.344, 2.444, 23.675], [5.191, 2.42, 17.934], [5.37, 1.854, 15.787], [0.559, 7.472, 19.575], [5.05, 0.091, 16.521], [5.262, 0.933, 19.529], [3.703, 2.955, 15.952], [2.291, 8.214, 15.002], [10.634, 0.699, 21.708], [3.981, 2.617, 20.075], [10.639, 7.693, 21.713], [5.392, 7.684, 21.723], [10.592, 9.448, 23.666], [6.638, 4.194, 23.308], [9.224, 5.948, 22.201], [7.308, 7.534, 19.17], [8.109, 7.696, 21.915], [7.787, 2.446, 23.728], [7.784, 9.446, 23.725], [9.543, 9.445, 20.072], [5.362, 4.081, 19.562], [9.538, 2.395, 20.138], [2.86, 0.685, 21.904], [10.593, 5.943, 23.674], [6.53, 2.449, 20.085], [9.222, 2.449, 22.197], [3.977, 9.436, 22.202], [2.047, 9.492, 16.486], [9.132, 7.177, 15.371], [9.343, 9.366, 15.439], [10.636, 4.196, 21.712], [2.865, 7.683, 21.911], [8.109, 4.201, 21.917], [2.861, 4.184, 21.906], [1.458, 2.509, 19.37], [10.595, 2.444, 23.668], [6.64, 7.692, 23.31], [3.977, 2.436, 22.198], [9.75, 0.653, 17.981], [6.892, 0.145, 18.707], [0.746, 0.625, 15.355], [2.211, 4.364, 14.349], [7.955, 2.269, 18.45], [0.3, 8.292, 12.372], [5.72, 8.711, 15.934], [1.917, 2.134, 14.108], [7.0, 4.632, 18.562], [1.269, 2.242, 16.827], [9.035, 9.827, 12.85], [8.018, 6.799, 13.818], [8.614, 5.425, 16.168], [8.337, 3.438, 14.898], [3.799, 4.749, 18.087], [7.281, 2.403, 16.307], [8.517, 9.321, 18.148], [5.35, 9.694, 12.702], [4.451, 0.967, 13.957], [4.173, 8.45, 14.448]]}, "notes_on_the_results": {"known_limit": "Where our DFT code holds a lanthanide's 4f shell in the core, it uses pslibrary's PAW files with an added f projector. That projector was set by agreement with VASP, so a repeat in VASP isn't wholly independent. "}, "run_times": ["melt and quench of 2 cells with the learned potential PET-MAD, 64 runs (164 atoms): 2,476 to 5,236 s each on 4 vCPUs (AMD EPYC, Intel Xeon).", "r²SCAN relaxation in VASP, 128 runs (164 atoms): 1,748 to 6,874 s each on 16 vCPUs (AMD EPYC, Intel Xeon).", "HSE06 single point in VASP, 4 runs (164 atoms): 1,313 to 2,103 s each on 16 vCPUs (AMD EPYC, Intel Xeon)."]}